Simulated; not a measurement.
{"formula": "SrSnTeO6", "space_group": "P-31c", "property": "band gap under pressure", "method": {"name": "r²SCAN, from cells of slightly less and more volume with the shape and atoms relaxed, at 0 K", "program": "dft", "known_error": "In our tests of r²SCAN on nine mostly stiff crystals without moments, the gap's dE/d ln V was on average 1.0 eV from the measured one and its dE/dP 7 meV per GPa, though a soft crystal's error per GPa can be many times that."}, "notes": ["The slopes leave out spin–orbit coupling, which can change them.", "The remaining notes are on the crystal's structure and ground state.", "The gap in r²SCAN is typically 20 to 30% too narrow, by our tests."], "structure": {"cell": {"a": 5.321, "c": 10.72}, "sites": [["Sr", "2b", 0, 0, 0], ["Sn", "2c", "1/3", "2/3", 0.25], ["Te", "2d", "2/3", "1/3", 0.25], ["O", "12i", 0.0188, 0.3851, 0.6473]], "relaxed_in": "r²SCAN", "starting_structure": "a calculated one from the Alexandria database"}, "values": {"gap_slope_with_pressure_meV_per_GPa": 45.9, "gap_slope_with_log_volume_eV": -4.03, "least_direct_gap_slope_with_log_volume_eV": -4.19, "hydrostatic_bulk_modulus_GPa": 87.9}, "ground_state": {"method": "r²SCAN", "program": "dft", "energy_above_hull_meV_per_atom": 0, "band_gap_eV": 3.51, "band_gap_with_spin_orbit_eV": 3.51, "magnetic_order": "none"}, "notes_on_the_results": {"notes": ["With 2% less and more volume (steps of 0.02 in ln V), and the shape and atoms relaxed, the pressure changes by +1.85 and −1.67 GPa, which is a bulk modulus of 87.9 GPa. Each 1% of volume changes a by 0.15% and c by 0.70%.", "The r²SCAN gap changes by +81 meV when squeezed and by −80 meV when stretched, so dE/d ln V is −4.03 eV and dE/dP is 45.9 meV per GPa.", "The least direct gap changes by +85 meV when squeezed and by −83 meV when stretched, so its dE/d ln V is −4.19 eV and its dE/dP is 47.7 meV per GPa."]}, "run_times": {"this_property": ["r²SCAN relaxation in a fixed cell, 5 runs (18 atoms, 196 k-points): from 9 s (1 step) to 18 s (4 steps) on 16 vCPUs (AMD EPYC), summing to 60 s.", "r²SCAN single point with band energies, 3 runs (18 atoms, 48 k-points, bands at 32 k-points): 17 s each on 4 vCPUs (AMD EPYC), summing to 51 s.", "Together these used 19 vCPU-minutes."]}}